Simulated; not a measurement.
{"formula": "Cs2PtH6", "space_group": "Fm-3m", "property": "infrared spectrum", "method": {"name": "r²SCAN, from the harmonic vibrations at Γ and the Born charges", "program": "dft", "known_error": "In our tests of r²SCAN on 200 measured infrared and Raman lines of 41 crystals, half of the frequencies were within 1.6% and nine in ten within 7%, soft ones worst, but no intensity was compared with a measurement."}, "notes": ["By symmetry, the optical modes are A1g + Eg + 2T2g, seen in Raman spectra alone; 3T1u, seen in infrared spectra alone; and T1g + T2u, seen in neither.", "Only a few kinds of bond are examined in naming a mode's motion, so it may also stretch others.", "The lines are at their harmonic, transverse frequencies. Stability away from Γ wasn't calculated. Intensities are areas, averaged over directions and for a mole of the formula as it's written. A relative one has the largest as 100, and is null where symmetry forbids the line. Only the main shares of the kinetic energy are given.", "The values leave out spin–orbit coupling.", "The remaining notes are on the crystal's structure and ground state.", "The gap in r²SCAN is typically 20 to 30% too narrow, by our tests.", "With spin–orbit coupling a gap in r²SCAN is usually too narrow, so it needn't be nearer the real one than the gap without."], "structure": {"cell": {"a": 8.978}, "sites": [["Cs", "8c", 0.25, 0.25, 0.25], ["Pt", "4a", 0, 0, 0], ["H", "24e", 0.1828, 0, 0]], "relaxed_in": "r²SCAN", "starting_structure": "a calculated one from the Materials Project"}, "values": {"infrared_active_lines": 3, "strongest_line_cm-1": 1709, "its_intensity_km_per_mol": 5968, "total_intensity_km_per_mol": 6198, "highest_polar_longitudinal_frequency_cm-1": 1770, "lines": [{"frequency_cm-1": 58, "symmetry": "T2g", "relative_intensity": null, "raman_active": true, "kinetic_energy": "Cs 100%"}, {"frequency_cm-1": 74, "symmetry": "T1u", "relative_intensity": 2, "raman_active": false, "kinetic_energy": "Pt 56%, Cs 43%", "motion": "shifts PtH₆ groups"}, {"frequency_cm-1": 342, "symmetry": "T1g", "relative_intensity": null, "raman_active": false, "kinetic_energy": "H 100%", "motion": "turns PtH₆ groups"}, {"frequency_cm-1": 797, "symmetry": "T2g", "relative_intensity": null, "raman_active": true, "kinetic_energy": "H 100%", "motion": "bends PtH₆ groups"}, {"frequency_cm-1": 828, "symmetry": "T2u", "relative_intensity": null, "raman_active": false, "kinetic_energy": "H 100%", "motion": "bends PtH₆ groups"}, {"frequency_cm-1": 877, "symmetry": "T1u", "relative_intensity": 1, "raman_active": false, "kinetic_energy": "H 99%", "motion": "bends PtH₆ groups"}, {"frequency_cm-1": 1709, "symmetry": "T1u", "relative_intensity": 100, "raman_active": false, "kinetic_energy": "H 99%", "motion": "stretches Pt–H antisymmetrically"}, {"frequency_cm-1": 2119, "symmetry": "Eg", "relative_intensity": null, "raman_active": true, "kinetic_energy": "H 100%", "motion": "stretches Pt–H antisymmetrically"}, {"frequency_cm-1": 2125, "symmetry": "A1g", "relative_intensity": null, "raman_active": true, "kinetic_energy": "H 100%", "motion": "stretches Pt–H symmetrically"}]}, "ground_state": {"method": "r²SCAN", "program": "dft", "energy_above_hull_meV_per_atom": 0, "magnetic_order": "none"}, "notes_on_the_results": {"notes": ["The Born charges, as means over directions and each element's atoms, are 1.18 for Cs, −0.50 for Pt and −0.31 for H. A line's dipole needn't follow from the mean Born charges, since their principal values run from −1.03 to 0.04 for H. A flat surface's strongest phonon polariton, at which the permittivity is −1, lies at 1753 cm⁻¹."]}, "run_times": {"this_property": ["r²SCAN DFPT Γ-point phonons, permittivity and Born charges with their ground state (9 atoms, 4×4×4 k-mesh, further k-points of its own for the field's response): 18 s on 4 vCPUs (Intel Xeon)."]}}